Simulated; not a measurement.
{"formula": "BaTiO3", "space_group": "P6_3/mmc", "property": "point defect", "of": {"defect": "O vacancy", "site": ["O", "6h", 0.5179, 0.0358, 0.25]}, "method": {"name": "r²SCAN supercell at one k-point, searched from several starting structures in PBEsol, corrected for its size, and set against HSE06's band edges", "program": "VASP 6.6.1, with our DFT code for the band edges and the permittivity, and pydefect 0.10.1 for the correction", "known_error": "Seven anion vacancies' levels were 0.6 eV from measured ones on average; formation energies were 0.5 eV off for Schottky and Frenkel pairs, nearly all in halides, and a like calculation of neutral oxygen vacancies was 0.8 eV off."}, "notes": ["Charges from +2 to 0 were calculated, in a supercell of 90 atoms whose images lie 9.9 Å apart. There, at one mean-value k-point, away from Γ, VASP relaxed six defect structures with PBEsol, and then, with r²SCAN, the best at each charge that the defect held. A relaxation stops, often at its first step in the second functional, once it is predicted to gain under 4 meV more in the first or 8 meV in the second, and that gain is counted. One that runs out of steps may have up to 50 meV left. The size correction (after Kumagai and Oba) uses a static permittivity taken as 121 to over 200 by axis. In our DFT code's perturbation theory with r²SCAN a polar vibration is imaginary, at 123i cm⁻¹, so the crystal has no static permittivity of its own, and that vibration is taken as real and very soft. Of two sites it is on the one that is lowest at a charge of +2, by 0.78 eV in PBEsol. Its other charges were started only there, and on another site its levels may differ.", "O₂ is taken as no richer than at 1000 K and 1 bar, and all else is at 0 K.", "In such a compound of Ti, HSE06's gap may be too wide as well as too narrow, and the levels' depths err with it. The edges' error also passes into the formation energies of charged states, and of those with a shallow or localised carrier.", "The remaining notes are on the crystal's structure and ground state.", "The crystal lies 8 meV per atom above another structure of this formula, a measured one (COD 9016624) in space group R3m.", "A real form can lie above another if it is made at high pressure or temperature. DFT can also misrank two forms, as r²SCAN puts rutile above anatase, and hcp Co above bcc.", "The gap in r²SCAN is typically 20 to 30% too narrow, by our tests."], "caution": "Some of these results are doubtful; see the notes after them.", "structure": {"cell": {"a": 5.727, "c": 13.954}, "sites": [["Ba", "2b", 0, 0, 0.25], ["Ba", "4f", "1/3", "2/3", 0.097], ["Ti", "2a", 0, 0, 0], ["Ti", "4f", "1/3", "2/3", 0.6537], ["O", "6h", 0.5179, 0.0358, 0.25], ["O", "12k", 0.1652, 0.3304, 0.5806]], "relaxed_in": "r²SCAN", "starting_structure": "a measured one from the Crystallography Open Database"}, "values": {"host_band_gap_eV": 3.32, "stable_charges": [2, 1], "further_charges_may_be_stable": true, "transition_levels": [{"charges": "+2/+1", "above_valence_band_eV": null, "below_conduction_band_eV": null}], "formation_energy_with_fermi_level_at_valence_band_top_eV": {"+2": -6.84, "+1": null}, "formation_energy_with_fermi_level_in_mid_gap_eV": -3.53, "growth_for_these_energies": {"favours_the_defect": "most", "chemical_potentials_from_elements_at_0_K_eV": {"O": -5.33}, "in_equilibrium_with": ["solid Ba₄Ti₃O₁₀ from the Materials Project", "solid Ti₂O from the Materials Project"]}, "opposite_growth": {"chemical_potentials_from_elements_at_0_K_eV": {"O": -1.1}, "in_equilibrium_with": ["O₂ gas at 1000 K and 1 bar"], "adds_to_formation_energy_eV": 4.23}}, "ground_state": {"method": "r²SCAN", "program": "our DFT code", "energy_above_hull_meV_per_atom": 8, "magnetic_order": "none"}, "notes_on_the_results": {"notes": ["The perfect crystal gains by a distortion that a defect or a carrier set off in another calculation, so it is probably unstable at 0 K, and these numbers are for the undistorted form.", "Its formation energy is below zero at every Fermi level, so either the crystal takes up this defect in bulk, or a competing phase that would limit it isn't listed.", "Aligned by the mean electrostatic potential, HSE06's valence-band top lies 0.72 eV below r²SCAN's, and its conduction-band bottom 0.40 eV above r²SCAN's, whose gap is 2.19 eV with the supercell's settings. Unless it is said below, a deep level stays put while those edges move, so its depth changes by that edge's shift.", "The level (+2/+1) isn't settled: at a charge of +1, the search for a trapped electron found only one that has at most a quarter of its orbital on any one atom, and whose depth this method can't give. It isn't known whether the defect can turn negative.", "At a charge of +2, its 2 nearest Ti (at first 2.00 Å away) move about 0.15 Å outwards.", "These further numbers aren't settled. At a charge of +1 the search for a trapped electron found one that is bound by 0.05 eV, but only 21% of it lies on its leading atom. The distortion that traps the electron costs 0.30 eV, so that its light would peak at 2.97 eV.", "Whether a charge more negative than +1 is stable isn't known, since that turns on an energy that this method can't give.", "These numbers aren't settled, and are only for information. With the Fermi level at the valence-band top, the formation energy came out at −3.53 eV or less at a charge of +1 and −0.21 eV or less at 0. A bound isn't a run's energy, but that of the next charge with a weakly bound carrier added."]}, "run_times": {"this_property": ["Our DFT code, r²SCAN single point (30 atoms, 32 k-points): 21 s on 4 vCPUs (Intel Xeon Platinum 8488C).", "Our DFT code, HSE06 single point (30 atoms, 32 k-points): 66 s on 16 vCPUs (AMD EPYC).", "Our DFT code, r²SCAN single point with band energies (30 atoms, 75 k-points, bands at 4 k-points): 23 s on 4 vCPUs (Intel Xeon 6975P-C).", "Our DFT code, r²SCAN DFPT Γ-point phonons, permittivity and Born charges with their ground state (30 atoms, 50 k-points, further k-points of its own for the field's response): 1.8 min on 16 vCPUs (AMD EPYC).", "pydefect, finite-size charge corrections, 8 runs: 2 to 4 s each on 4 vCPUs (AMD EPYC), summing to 23 s.", "Its runs, timed or not, include those on the perfect crystal, and any on an element, but not those behind its hull of competing phases."]}}